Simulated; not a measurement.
{"formula": "In2Se2S", "space_group": "C2/m", "property": "infrared spectrum", "method": {"name": "r²SCAN+rVV10, from the harmonic vibrations at Γ and the Born charges, with the response to a field in r²SCAN", "program": "dft", "known_error": "In our tests of r²SCAN on 200 measured infrared and Raman lines of 41 crystals, half of the frequencies were within 1.6% and nine in ten within 7%, soft ones worst, but no intensity was compared with a measurement."}, "notes": ["By symmetry, the optical modes are 10Ag + 5Bg, seen in Raman spectra alone; and 4Au + 8Bu, seen in infrared spectra alone.", "Only a few kinds of bond are examined in naming a mode's motion, so it may also stretch others.", "The lines are at their harmonic, transverse frequencies. Stability away from Γ wasn't calculated. Intensities are areas, averaged over directions and for a mole of the formula as it's written. A relative one has the largest as 100, and is null where symmetry forbids the line. Brackets give the direction of the field that is absorbed. Only the main shares of the kinetic energy are given.", "The remaining notes are on the crystal's structure and ground state.", "The gap in r²SCAN+rVV10 is typically 20 to 30% too narrow, by our tests."], "caution": "Some of these results are doubtful; see the notes after them.", "structure": {"cell": {"a": 20.118, "b": 3.967, "c": 6.797, "beta": 88.14}, "sites": [["In", "4i", 0.1189, 0, 0.4444], ["In", "4i", 0.3357, 0, -0.0011], ["Se", "4i", 0.1009, 0, 0.8141], ["Se", "4i", 0.4396, 0, 0.7226], ["S", "4i", 0.2209, 0, 0.2099]], "relaxed_in": "r²SCAN+rVV10", "starting_structure": "a calculated one from the Alexandria database"}, "values": {"infrared_active_lines": 12, "strongest_line_cm-1": 295, "its_intensity_km_per_mol": 363, "total_intensity_km_per_mol": 1392, "highest_polar_longitudinal_frequency_cm-1": 331, "lines": [{"frequency_cm-1": 23, "symmetry": "Ag", "relative_intensity": null, "raman_active": true, "kinetic_energy": "In 56%, Se 41%"}, {"frequency_cm-1": 37, "symmetry": "Bg", "relative_intensity": null, "raman_active": true, "kinetic_energy": "In 60%, Se 37%"}, {"frequency_cm-1": 56, "symmetry": "Bg", "relative_intensity": null, "raman_active": true, "kinetic_energy": "In 65%, Se 33%"}, {"frequency_cm-1": 58, "symmetry": "Ag", "relative_intensity": null, "raman_active": true, "kinetic_energy": "In 72%, Se 24%"}, {"frequency_cm-1": 60, "symmetry": "Au (∥ b)", "relative_intensity": 0, "raman_active": false, "kinetic_energy": "In 67%, Se 30%"}, {"frequency_cm-1": 62, "symmetry": "Bu (⊥ b)", "relative_intensity": 0, "raman_active": false, "kinetic_energy": "In 60%, Se 34%"}, {"frequency_cm-1": 82, "symmetry": "Ag", "relative_intensity": null, "raman_active": true, "kinetic_energy": "Se 54%, In 43%"}, {"frequency_cm-1": 85, "symmetry": "Ag", "relative_intensity": null, "raman_active": true, "kinetic_energy": "In 56%, Se 44%"}, {"frequency_cm-1": 106, "symmetry": "Au (∥ b)", "relative_intensity": 20, "raman_active": false, "kinetic_energy": "S 81%, Se 18%", "motion": "stretches In–S"}, {"frequency_cm-1": 106, "symmetry": "Bg", "relative_intensity": null, "raman_active": true, "kinetic_energy": "S 76%, Se 22%", "motion": "stretches In–S"}, {"frequency_cm-1": 112, "symmetry": "Bu (⊥ b)", "relative_intensity": 6, "raman_active": false, "kinetic_energy": "Se 61%, In 37%"}, {"frequency_cm-1": 137, "symmetry": "Bu (⊥ b)", "relative_intensity": 20, "raman_active": false, "kinetic_energy": "Se 51%, In 44%", "motion": "stretches In–Se"}, {"frequency_cm-1": 138, "symmetry": "Ag", "relative_intensity": null, "raman_active": true, "kinetic_energy": "Se 65%, In 31%", "motion": "stretches In–Se"}, {"frequency_cm-1": 158, "symmetry": "Au (∥ b)", "relative_intensity": 88, "raman_active": false, "kinetic_energy": "Se 50%, In 44%", "motion": "stretches In–Se"}, {"frequency_cm-1": 164, "symmetry": "Bu (⊥ b)", "relative_intensity": 23, "raman_active": false, "kinetic_energy": "Se 45%, In 38%, S 17%"}, {"frequency_cm-1": 167, "symmetry": "Bg", "relative_intensity": null, "raman_active": true, "kinetic_energy": "Se 44%, In 38%, S 18%", "motion": "stretches In–Se"}, {"frequency_cm-1": 179, "symmetry": "Ag", "relative_intensity": null, "raman_active": true, "kinetic_energy": "In 45%, Se 34%, S 21%", "motion": "stretches In–Se"}, {"frequency_cm-1": 198, "symmetry": "Ag", "relative_intensity": null, "raman_active": true, "kinetic_energy": "Se 65%, In 27%", "motion": "stretches In–Se"}, {"frequency_cm-1": 199, "symmetry": "Bu (⊥ b)", "relative_intensity": 73, "raman_active": false, "kinetic_energy": "S 53%, In 36%", "motion": "stretches In–S"}, {"frequency_cm-1": 201, "symmetry": "Bg", "relative_intensity": null, "raman_active": true, "kinetic_energy": "Se 65%, In 35%", "motion": "stretches In–Se"}, {"frequency_cm-1": 202, "symmetry": "Au (∥ b)", "relative_intensity": 26, "raman_active": false, "kinetic_energy": "Se 65%, In 34%", "motion": "stretches In–Se"}, {"frequency_cm-1": 204, "symmetry": "Bu (⊥ b)", "relative_intensity": 3, "raman_active": false, "kinetic_energy": "Se 71%, In 26%", "motion": "stretches In–Se"}, {"frequency_cm-1": 222, "symmetry": "Ag", "relative_intensity": null, "raman_active": true, "kinetic_energy": "S 45%, In 35%, Se 20%", "motion": "stretches In–S and In–Se"}, {"frequency_cm-1": 240, "symmetry": "Bu (⊥ b)", "relative_intensity": 24, "raman_active": false, "kinetic_energy": "Se 49%, In 39%", "motion": "stretches In–Se"}, {"frequency_cm-1": 243, "symmetry": "Ag", "relative_intensity": null, "raman_active": true, "kinetic_energy": "Se 53%, In 30%, S 17%", "motion": "stretches In–Se"}, {"frequency_cm-1": 295, "symmetry": "Bu (⊥ b)", "relative_intensity": 100, "raman_active": false, "kinetic_energy": "S 85%", "motion": "stretches In–S"}, {"frequency_cm-1": 321, "symmetry": "Ag", "relative_intensity": null, "raman_active": true, "kinetic_energy": "S 93%", "motion": "stretches In–S"}]}, "ground_state": {"method": "r²SCAN+rVV10", "program": "dft", "energy_above_hull_meV_per_atom": 45, "magnetic_order": "none"}, "notes_on_the_results": {"notes": ["The second strongest line, at 158 cm⁻¹, is 88% as strong as the strongest, so a small error could make them change places.", "The Born charges, as means over directions and each element's atoms, are 3.12 for In, −1.95 for Se and −2.35 for S. A line's dipole needn't follow from the mean Born charges, since their principal values run from 1.77 to 4.03 for In, from −2.73 to −0.94 for Se and from −3.25 to −1.71 for S.", "The remaining notes are on the crystal's structure and ground state.", "The crystal's relaxation moved far from the starting structure."]}, "run_times": {"this_property": ["r²SCAN+rVV10 finite-difference Γ-point phonons with their ground state (10 atoms, 60 k-points): 65 s on 16 vCPUs (AMD EPYC).", "r²SCAN DFPT permittivity and Born charges with their ground state (10 atoms, 60 k-points, further k-points of its own for the field's response): 71 s on 16 vCPUs (AMD EPYC).", "Together these used 36 vCPU-minutes."]}}